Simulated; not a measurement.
{"formula": "MnCo5", "space_group": "C2/m", "property": "orbital make-up of the electronic states", "method": {"name": "r²SCAN, with Löwdin's projections of the states", "program": "our DFT code", "known_error": "In our tests on 61 crystals, our DFT code and VASP agreed within 0.05 eV on a centre and 1 point on a share nine times in ten, but another choice of orbitals often changes a share by 10 to 60% of itself, and typically moves a centre by 0.1 eV, or by 0.3 for an early metal's d and 0.7 for a metal's p."}, "notes": ["Our DFT code projects the states on free atoms' orbitals, made orthogonal by Löwdin's method, and our own script averages over energy, so counts and shares are approximate.", "A shell's centre is the mean energy of the middle 80% of its filled states, over all its element's atoms, and its marks are the means around their 10% and 90% points. Its count includes its share of the bonds, so a formally empty shell has one too.", "Energies are from the Fermi level, and states are counted down to −12 eV. A shell may have gaps between its marks, so its centre is a mean and needn't be a level. Weight in a distant band can pull a mark far out, and the centre too.", "Densities of states are of both spins, and are converged to about 5%, except beside narrow peaks and in dips. Those at the Fermi level are averaged over about 0.1 eV, so beside a steep edge they take in its tail.", "The rest of the states lies in shells that aren't named, such as most elements' outer s, or in no orbital, as between the atoms. Most metals' empty p shells aren't projected on, so their neighbours' counts and shares take in part of that weight.", "The remaining notes are on the crystal's structure and ground state.", "r²SCAN puts the magnetic metals Cr, Fe and Co too low in energy beside many of their compounds, so one that has been made can seem unstable, most of all where that element is among its competing phases.", "r²SCAN can give a metal moments that are too large, or that the real one lacks, and can choose the wrong order."], "structure": {"cell": {"a": 8.964, "b": 2.822, "c": 5.687, "beta": 108.46}, "sites": [["Mn", "2a", 0, 0, 0], ["Co", "2c", 0, 0, 0.5], ["Co", "4i", 0.3286, 0, 0.1707], ["Co", "4i", 0.3335, 0, 0.6614]], "relaxed_in": "r²SCAN", "starting_structure": "a calculated one from the Alexandria database"}, "values": {"filled_shells": {"Mn 3d": {"electrons_per_atom": 5.8, "centre_eV": -2.35, "lower_mark_eV": -4.7, "upper_mark_eV": -1.0}, "Co 3d": {"electrons_per_atom": 7.7, "centre_eV": -3.1, "lower_mark_eV": -5.1, "upper_mark_eV": -1.3}}, "states_at_the_fermi_level_per_eV_per_atom": 0.79, "mean_states_per_eV_per_atom_in_ranges_from_the_fermi_level": {"−1.5 to 0 eV": 0.75, "−0.3 to 0 eV": 0.71, "0 to 0.3 eV": 0.83, "0 to 1.5 eV": 1.02}, "shares_at_the_fermi_level_percent": {"Co 3d": 81, "Mn 3d": 7, "the rest": 12}, "states_at_the_fermi_level_per_eV_per_atom_of_its_element": {"Mn 3d": 0.33, "Co 3d": 0.77}}, "ground_state": {"method": "r²SCAN", "program": "our DFT code", "energy_above_hull_meV_per_atom": 2, "magnetic_order": "ferromagnetic"}, "notes_on_the_results": {"notes": ["Within 1.5 eV of the Fermi level the density of states, per eV and atom and averaged over about 0.1 eV, is highest (1.44) at the lower end of that range. Within 1.5 eV of the Fermi level it is lowest (0.45) at −0.65 eV.", "The remaining notes are on the crystal's structure and ground state.", "The crystal's relaxation began in space group Cm with 6 atoms in the primitive cell, and ended within 0.03 Å of the higher symmetry of space group C2/m."]}, "run_times": {"this_property": ["Our DFT code, r²SCAN single point with density of states (6 atoms, 1,183 k-points, 6,912-point k-mesh for the density of states, spin-polarised): 2.1 min on 16 vCPUs (Intel Xeon)."]}}